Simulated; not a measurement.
{"formula": "CoGa2Cl8", "space_group": "C2/c", "property": "orbital make-up of the electronic states", "method": {"name": "r²SCAN+U+rVV10 (U = 2.3 eV on Co), with Löwdin's projections of the states", "program": "our DFT code", "known_error": "In our tests on eleven compounds of Cr to Ni, VASP's U, which acts on other orbitals than our DFT code's, gave the d states 1 to 9 points more of the valence edge, in one made the lowest empty state another band's, and moved the d states' centre up by up to 0.4 eV and the anion's p down by up to 0.6 in the five where those were compared, while another choice of orbitals often changes a share by 10 to 60% of itself."}, "notes": ["Our DFT code projects the states on free atoms' orbitals, made orthogonal by Löwdin's method, and our own script averages over energy, so counts and shares are approximate.", "A shell's centre is the mean energy of the middle 80% of its filled states, over all its element's atoms, and its marks are the means around their 10% and 90% points. Its count includes its share of the bonds, so a formally empty shell has one too.", "Energies are from the valence-band top, and states are counted down to −12 eV, or −17 for Ga 4s, Ga 4p and Cl 3p. A shell may have gaps between its marks, so its centre is a mean and needn't be a level. Weight in a distant band can pull a mark far out, and the centre too.", "The U lowers the filled states of the shell that it acts on and raises the empty ones, so these figures depend on its size.", "The shares of the highest filled and the lowest empty state are means over any states that are degenerate with them. Those within 0.3 eV can differ, since a flatter band nearby can outweigh that state.", "The rest of the states lies in shells that aren't named, such as most elements' outer s, or in no orbital, as between the atoms. Most metals' empty p shells aren't projected on, so their neighbours' counts and shares take in part of that weight.", "The remaining notes are on the crystal's structure and ground state.", "In our tests on five chlorides and bromides, the gap in r²SCAN with a U was up to 1.5 eV too narrow.", "r²SCAN+U+rVV10 can choose the wrong magnetic order, or give one to a crystal that really has none."], "caution": "The crystal's structure or ground state is in some doubt; see the notes after the results.", "structure": {"cell": {"a": 16.918, "b": 7.42, "c": 11.638, "beta": 131.72}, "sites": [["Co", "4e", 0, -0.0107, 0.25], ["Ga", "8f", 0.0894, 0.2551, 0.536], ["Cl", "8f", 0.0717, 0.2298, 0.1937], ["Cl", "8f", 0.0867, 0.2526, 0.723], ["Cl", "8f", 0.1553, 0.0036, 0.5253], ["Cl", "8f", 0.1688, 0.4923, 0.5569]], "relaxed_in": "r²SCAN+U+rVV10 (U = 2.3 eV on Co)", "starting_structure": "a calculated one from the Alexandria database"}, "values": {"filled_shells": {"Co 3d": {"electrons_per_atom": 7.2, "centre_eV": -2.87, "lower_mark_eV": -4.6, "upper_mark_eV": -0.5}, "Ga 4s": {"electrons_per_atom": 0.9, "centre_eV": -7.81, "lower_mark_eV": -14.9, "upper_mark_eV": -4.7}, "Ga 4p": {"electrons_per_atom": 1.5, "centre_eV": null, "lower_mark_eV": null, "upper_mark_eV": -1.8}, "Cl 3p": {"electrons_per_atom": 5.4, "centre_eV": -1.66, "lower_mark_eV": -4.1, "upper_mark_eV": -0.3}}, "shares_within_0.3_eV_of_the_valence_band_top_percent": {"Cl 3p": 90, "Co 3d": 9, "the rest": 1}, "shares_within_0.3_eV_of_the_conduction_band_bottom_percent": {"Co 3d": 94, "Cl 3p": 3, "Ga 4s": 1, "the rest": 2}, "shares_of_the_highest_filled_state_percent": {"Cl 3p": 90, "Co 3d": 9, "the rest": 1}, "shares_of_the_lowest_empty_state_percent": {"Co 3d": 94, "Cl 3p": 3, "Ga 4s": 1, "Ga 4p": 1, "the rest": 2}}, "ground_state": {"method": "r²SCAN+U+rVV10", "program": "our DFT code", "energy_above_hull_meV_per_atom": 0, "magnetic_order": "antiferromagnetic", "kind_of_order_is_decided_in_this_method": false}, "notes_on_the_results": {"notes": ["Part of Ga 4p lies far down, among the s bands, which pull its lower mark down to −14.8 eV, and can pull its centre too, which comes out at −7.16 eV, so neither is given as a value.", "The remaining notes are on the crystal's structure and ground state.", "The magnetic order is undecided, since the lowest states are too close to rank with confidence.", "The electrons with a U may settle in several states, and this is the lowest that a search found in this cell."]}, "run_times": {"this_property": ["Our DFT code, r²SCAN+U+rVV10 single point with density of states (22 atoms, 4×4×4 k-mesh, 9×9×9 k-mesh for the density of states, spin-polarised): 9.8 min on 16 vCPUs (Intel Xeon)."]}}